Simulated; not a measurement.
{"formula": "Ho2Au5F21", "space_group": "P-1", "property": "refractive index and optical absorption", "method": {"name": "r²SCAN by independent particles, moved to HSE06's gap, without excitons, local fields, phonons or spin–orbit coupling", "program": "our DFT code", "known_error": "We have no test with 4f electrons held in the core, and in our tests on 54 other crystals with direct gaps over 1.2 eV, it missed the refractive index measured below the gap by 3% on average."}, "notes": ["If p, d or f levels of Au form a band edge, spin–orbit coupling mixes them, which can brighten a weak or forbidden transition, though not one that parity forbids, and can shrink the spread between polarisations. The 4f electrons of Ho are held in the core, so every transition from or to them is missing, and the real crystal can absorb light below these onsets.", "If this gap lies between the filled and the empty d levels of Au, excitations within that shell can absorb light far below it.", "The onsets share the error of HSE06's gap. In our one test on a compound with trivalent Cu, Ag or Au, the mixed-valent AgO, HSE06's gap was a few tenths of an eV narrower than the measured one, though it often overstates other metals' gaps between d levels.", "The remaining notes are on the crystal's structure and ground state.", "Ho is calculated as trivalent, with its 4f electrons held in the core, so their moment and levels are left out. Its PAW file is pslibrary's, regenerated with an added f projector that was set by agreement with VASP.", "The gap in r²SCAN is usually too narrow, but the 4f levels that are left out, above all Pr's and Tb's, can really lie inside a wide gap, and make the real one narrower still.", "With spin–orbit coupling a gap in r²SCAN is usually too narrow, so it needn't be nearer the real one than the gap without.", "The ground state's values with spin–orbit coupling are our DFT code's without it, plus the changes that VASP finds in r²SCAN, since our DFT code can't add it with our PAW files that hold 4f electrons in the core."], "caution": "Some of these results are doubtful; see the notes after them.", "values": {"refractive_index_at_long_wavelengths": 1.67, "electronic_permittivity": 2.79, "refractive_index_at_589_nm": 1.69, "refractive_index_at_589_nm_by_polarisation": {"at 41° from b": 1.64, "at 51° from b": 1.72, "at 37° from a": 1.72}, "birefringence_at_long_wavelengths": 0.073, "birefringence_at_589_nm": 0.079, "abbe_number": 37, "onset_of_direct_absorption_at_1_per_μm_eV": 4.19, "onset_above_band_gap_eV": 0.17, "onset_of_direct_absorption_at_10_per_μm_eV": 5.82, "direct_absorption_at_589_nm_per_μm": 0, "efficiency_of_an_ideal_solar_cell_0.5_μm_thick_by_direct_absorption_percent": 0.0}, "structure": {"cell": {"a": 7.814, "b": 8.993, "c": 11.806, "alpha": 89.1, "beta": 87.12, "gamma": 87.32}, "sites": [["Ho", "2i", 0.1647, 0.1831, -0.0029], ["Ho", "2i", 0.1769, 0.3129, 0.4946], ["Au", "2i", 0.0579, 0.5072, 0.7879], ["Au", "2i", 0.0608, 0.981, 0.7005], ["Au", "2i", 0.3163, 0.7202, 0.405], ["Au", "2i", 0.3368, 0.7766, 0.0938], ["Au", "2i", 0.4751, 0.7486, 0.761], ["F", "1a", 0, 0, 0], ["F", "1g", 0, 0.5, 0.5], ["F", "2i", 0.0056, 0.1436, 0.421], ["F", "2i", 0.0716, 0.397, 0.0881], ["F", "2i", 0.0735, 0.7237, 0.3749], ["F", "2i", 0.0824, 0.1228, 0.1881], ["F", "2i", 0.095, 0.3857, 0.3105], ["F", "2i", 0.0987, 0.7322, 0.073], ["F", "2i", 0.1448, 0.1103, 0.8119], ["F", "2i", 0.2009, 0.414, 0.6681], ["F", "2i", 0.2044, 0.0852, 0.5908], ["F", "2i", 0.2046, 0.3971, 0.89], ["F", "2i", 0.2886, 0.7154, 0.8673], ["F", "2i", 0.3181, 0.7406, 0.6432], ["F", "2i", 0.3246, 0.9692, 0.0151], ["F", "2i", 0.3356, 0.5071, 0.4442], ["F", "2i", 0.306, 0.9232, 0.3586], ["F", "2i", 0.3435, 0.2113, 0.3531], ["F", "2i", 0.3571, 0.5921, 0.1749], ["F", "2i", 0.3745, 0.244, 0.1113], ["F", "2i", 0.4267, 0.1849, 0.8839], ["F", "2i", 0.4437, 0.2686, 0.5648]], "relaxed_in": "r²SCAN", "starting_structure": "a measured one from the Crystallography Open Database"}, "ground_state": {"method": "r²SCAN", "program": "our DFT code", "energy_above_hull_meV_per_atom": 0, "magnetic_order_without_4f_moments": "none"}, "notes_on_the_results": {"notes": ["Every transition is moved up by 1.67 eV, which makes the least direct gap 4.02 eV, as in HSE06. That is also its band gap.", "The transition across r²SCAN's least direct gap, at Γ, is forbidden or nearly so: its Kane energy 2|p|²/m is under 0.01 eV. No transition at that point up to 3.0 eV higher has a mean Kane energy of 1 eV.", "Some polarisation reaches 1 per μm at 4.06 eV, and at 4.44 eV all of them do, a spread of 0.38 eV. The first polarisation lies at 33° from a and the last at 43° from b, 83° apart. In between, the strongest absorption falls back to 0.90 per μm, at 4.14 eV.", "Up to 11 eV, the mean ε₂, smoothed by 0.1 eV, has peaks of 0.46 at 4.8 eV and 5.4 at 8.1 eV.", "Spin–orbit coupling, which is left out, narrows the least direct gap by an estimated 0.14 eV, and may move the onsets by as much.", "In hindsight, the test on AgO probably shows no error of HSE06's.", "The remaining notes are on the crystal's structure and ground state.", "The ground state's band edges weren't searched for again with spin–orbit coupling, so its gap with that may be too wide."]}, "run_times": {"this_property": ["Our DFT code, HSE06 single point with band energies (56 atoms, 12 k-points, bands at 8 k-points): 27 min on 32 vCPUs (Intel Xeon).", "Our DFT code, r²SCAN single point with independent-particle optics (56 atoms, 24 k-points, 457 bands, k·p interpolation between the k-points): 2.7 min on 16 vCPUs (Intel Xeon).", "Our DFT code, r²SCAN single point with independent-particle optics (56 atoms, 24 k-points, 1 k-point for the optics, 100 empty bands): 56 s on 16 vCPUs (Intel Xeon).", "Together these used 16 vCPU-hours."]}}